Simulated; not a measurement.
{"material": "Ca5Hg3", "space_group": "I4/mcm (140)", "method": "Plane-wave PAW DFT in our DFT code, on a perfect, fully ordered crystal, which may really be disordered, or stable only at another pressure or temperature. The main method, r²SCAN, relaxed it at 0 K within its space group, and searched its primitive cell for a lower electronic or magnetic state. Its Fermi surface is in r²SCAN, PBEsol, LAK (the meta-GGA of Lebeda, Aschebrock and Kümmel), HSE06 and r²SCAN with spin–orbit coupling, all from that structure and any moments, with no further search. Spin–orbit coupling is left out unless it's named. The interpolated bands were cut into sheets at a row of energies, for a thermal mean at 295 K, and Chambers's formula was summed over the electrons' semiclassical orbits on them, without magnetic breakdown. Except in any section on phonons, the scattering isn't calculated. Every state is assumed to have either the same mean free path λ or the same relaxation time, whose size then cancels from the weak-field Hall coefficient. In r²SCAN, PBEsol, LAK, HSE06 and r²SCAN with spin–orbit coupling the sheets are the program's coarser ones, since the run with the usual ones failed. The Hall tensors for assumed scattering in r²SCAN, PBEsol, LAK, HSE06 and r²SCAN with spin–orbit coupling, at 295 K, and any bands' parts of them, come instead from further runs, in which our own code summed the weak-field limit of Chambers's formula over the sheets' triangles, with no orbits. Those sheets were cut at the usual accuracy.", "definitions": "The Hall tensor R is that of E = (R B) × J, and is negative for electrons. Its mean is a third of its trace. The Hall density is 1/|eR|, from that mean, and counts the carriers only for a single round pocket. ρλ is the resistivity times an equal path, and its mean is that of the mean conductivity. The Hall mobility is the size of the mean R over the mean resistivity, so in an anisotropic metal it mixes directions. It's left out where the anisotropy is extreme, or puts it above the mobility for every choice of axes. The ballistic conductance is per area of the named plane. x lies along a, y in the plane of a and b, and z at right angles to both.", "tests": "Our tests, as shares of a Hall tensor's largest component (or of 0.5e-10 m³/C, if that is more), for assumed scattering: in the main method, finer meshes and sheets moved about 4,000 metals' tensors at 0 K by a median 0.3%, about one in 100 by over 10%, and the worst by 56%. Our own sum over the triangles stands in for the orbits where the usual sheets failed, where ρλ differs over tenfold between directions, or where the tensors at 0 and 295 K lie very far apart. In PBEsol, VASP with BoltzTraP2 repeated 131 cells of up to 8 atoms within a median 2.5% for equal paths and 5% for equal times, though a tenth were over about 20% off, and the worst 73%. The finer settings moved the mean transverse magnetoresistance at 100 T nm by a median 0.3% of itself and up to 20%, where it's over 0.001%. HSE06's k-mesh is twice as coarse as the others', and neither it nor the phonons' meshes were tested.", "lab_check": "Our Hall coefficients missed their lab check, which was fixed beforehand for equal paths. In 15 nonmagnetic compounds at room temperature, two of them silicides and none an aluminide, the main method's differed from the measured ones by a median 59%, with one sign wrong, and 5 of 14 elements' signs were wrong too. For equal times the compounds' differed by 57%, with no sign wrong. With the phonons' own scattering they differed by 39%, with no sign wrong, in the 14 that gave a value. Most of the measurements are of films or were read off figures, and three doubtful ones were left out. Other studies of three of our worst misses, which we looked for only afterwards, differ from those used by up to tenfold and lie nearer to ours, so these figures may overstate our errors up to twofold.", "series": ["The Ca–Hg system: Hall coefficients", "Crystals in I4/mcm with 2+8 Ca and 2+4 X in the primitive cell: Hall coefficients"], "doubts": ["Some of these results are doubtful; see the notes after them."], "with_the_phonons'_scattering": "Its phonons weren't calculated, so its stability is unchecked too.", "Hall_coefficient_at_295_K_for_assumed_scattering_1e-10_m3_C": {"r²SCAN": {"equal_mean_free_paths": {"field along a": -1.61, "field along c": -2.69, "mean": -1.97}, "equal_relaxation_times": {"field along a": -0.263, "field along c": -4.26, "mean": -1.6}}, "PBEsol": {"equal_mean_free_paths": {"field along a": -1.2, "field along c": -2.08, "mean": -1.49}, "equal_relaxation_times": {"field along a": -0.211, "field along c": -1.86, "mean": -0.761}}, "LAK": {"equal_mean_free_paths": {"field along a": -0.213, "field along c": -3.67, "mean": -1.37}, "equal_relaxation_times": {"field along a": 0.958, "field along c": -4.71, "mean": -0.93}}, "HSE06": {"equal_mean_free_paths": {"field along a": -3.14, "field along c": -3.09, "mean": -3.12}, "equal_relaxation_times": {"field along a": -1.78, "field along c": -3.71, "mean": -2.43}}, "r²SCAN with spin–orbit coupling": {"equal_mean_free_paths": {"field along a": -4.46, "field along c": -2.55, "mean": -3.82}, "equal_relaxation_times": {"field along a": -4.81, "field along c": -8.39, "mean": -6.0}}}, "its_mean_for_equal_paths": {"sign": "All 5 methods with a value have it negative, though they share that assumption.", "range_across_methods_1e-10_m3_C": 2.45, "as_percent_of_their_mean_size": 100.0}, "from_that_mean": {"r²SCAN": {"sign": "as of electrons", "Hall_density_1e22_per_cm3": 3.17, "Hall_density_per_atom": 0.972, "Hall_mobility_for_each_nm_of_path_cm2_V_s": 0.892}, "PBEsol": {"sign": "as of electrons", "Hall_density_1e22_per_cm3": 4.18, "Hall_density_per_atom": 1.28, "Hall_mobility_for_each_nm_of_path_cm2_V_s": 0.662}, "LAK": {"sign": "as of electrons", "Hall_density_1e22_per_cm3": 4.57, "Hall_density_per_atom": 1.4, "Hall_mobility_for_each_nm_of_path_cm2_V_s": 0.649}, "HSE06": {"sign": "as of electrons", "Hall_density_1e22_per_cm3": 2.0, "Hall_density_per_atom": 0.614, "Hall_mobility_for_each_nm_of_path_cm2_V_s": 1.44}, "r²SCAN with spin–orbit coupling": {"sign": "as of electrons", "Hall_density_1e22_per_cm3": 1.63, "Hall_density_per_atom": 0.501, "Hall_mobility_for_each_nm_of_path_cm2_V_s": 1.21}}, "by_band_in_r²SCAN_for_equal_paths": {"about": "The bands near the Fermi level, upwards in energy, but for those with next to no part. Two that a screw axis sticks together on a face of the zone count as one.", "bands": [{"percent_of_the_conductivity": 0.0, "part_of_the_mean_Hall_coefficient_1e-10_m3_C": 0.021}, {"percent_of_the_conductivity": 2.4, "part_of_the_mean_Hall_coefficient_1e-10_m3_C": 1.37}, {"percent_of_the_conductivity": 48.2, "part_of_the_mean_Hall_coefficient_1e-10_m3_C": 7.75}, {"percent_of_the_conductivity": 29.6, "part_of_the_mean_Hall_coefficient_1e-10_m3_C": -5.87}, {"percent_of_the_conductivity": 12.6, "part_of_the_mean_Hall_coefficient_1e-10_m3_C": -2.44}, {"percent_of_the_conductivity": 5.5, "part_of_the_mean_Hall_coefficient_1e-10_m3_C": -1.99}, {"percent_of_the_conductivity": 1.4, "part_of_the_mean_Hall_coefficient_1e-10_m3_C": -0.598}, {"percent_of_the_conductivity": 0.2, "part_of_the_mean_Hall_coefficient_1e-10_m3_C": -0.187}, {"percent_of_the_conductivity": 0.0, "part_of_the_mean_Hall_coefficient_1e-10_m3_C": -0.018}]}, "magnetoresistance": {"about": "The rise of the resistivity in a field, in % and to no finer than 0.001, for equal paths. It depends only on the field times the path. A mean is over fields and currents along x, y and z. These values have no lab check.", "transverse_mean": {"r²SCAN": {"100 T nm": 7.8, "1000 T nm": 120.0}, "PBEsol": {"100 T nm": 8.3, "1000 T nm": 120.0}, "LAK": {"100 T nm": 8.1, "1000 T nm": 120.0}, "HSE06": {"100 T nm": 7.9, "1000 T nm": 120.0}, "r²SCAN with spin–orbit coupling": {"100 T nm": 4.5, "1000 T nm": 85.0}}, "longitudinal_mean": {"r²SCAN": {"100 T nm": 3.4, "1000 T nm": 33.0}, "PBEsol": {"100 T nm": 3.9, "1000 T nm": 39.0}, "LAK": {"100 T nm": 3.4, "1000 T nm": 33.0}, "HSE06": {"100 T nm": 3.5, "1000 T nm": 33.0}, "r²SCAN with spin–orbit coupling": {"100 T nm": 1.5, "1000 T nm": 20.0}}, "in_r²SCAN_at_100_T_nm": {"field along x": {"current along x": 3.5, "current along y": 8.9, "current along z": 9.0}, "field along y": {"current along x": 8.9, "current along y": 3.5, "current along z": 9.0}, "field along z": {"current along x": 5.4, "current along y": 5.4, "current along z": 3.2}}}, "Fermi_surface": {"r²SCAN": {"rho_lambda_1e-16_ohm_m2": {"along a": 24.6, "along c": 18.3, "mean": 22.1}, "mean_speed_1e5_m_s": 3.97, "ballistic_conductance_1e15_S_m2": {"(001)": 0.365, "(100)": 0.301, "(110)": 0.32, "(101)": 0.332, "(111)": 0.333}}, "PBEsol": {"rho_lambda_1e-16_ohm_m2": {"along a": 23.8, "along c": 20.5, "mean": 22.5}, "mean_speed_1e5_m_s": 3.45, "ballistic_conductance_1e15_S_m2": {"(001)": 0.336, "(100)": 0.309, "(110)": 0.322, "(101)": 0.328, "(111)": 0.331}}, "LAK": {"rho_lambda_1e-16_ohm_m2": {"along a": 23.4, "along c": 17.6, "mean": 21.0}, "mean_speed_1e5_m_s": 4.12, "ballistic_conductance_1e15_S_m2": {"(001)": 0.383, "(100)": 0.318, "(110)": 0.338, "(101)": 0.348, "(111)": 0.35}}, "HSE06": {"rho_lambda_1e-16_ohm_m2": {"along a": 24.6, "along c": 17.5, "mean": 21.6}, "mean_speed_1e5_m_s": 4.93, "ballistic_conductance_1e15_S_m2": {"(001)": 0.379, "(100)": 0.305, "(110)": 0.322, "(101)": 0.338, "(111)": 0.337}}, "r²SCAN with spin–orbit coupling": {"rho_lambda_1e-16_ohm_m2": {"along a": 33.1, "along c": 29.2, "mean": 31.7}, "mean_speed_1e5_m_s": 2.62, "ballistic_conductance_1e15_S_m2": {"(001)": 0.232, "(100)": 0.216, "(110)": 0.229, "(101)": 0.235, "(111)": 0.238}}}, "at_0_K": {"Hall_coefficient_1e-10_m3_C": {"r²SCAN": {"equal_mean_free_paths": {"field along a": 0.443, "field along c": -0.439, "mean": 0.149}, "equal_relaxation_times": {"field along a": 1.97, "field along c": -3.22, "mean": 0.241}}}, "largest_change_of_a_component_with_finer_meshes_and_sheets_in_r²SCAN": {"equal_mean_free_paths": {"1e-10_m3_C": 0.009, "percent_of_the_largest_component": 2.0}, "equal_relaxation_times": {"1e-10_m3_C": 0.011, "percent_of_the_largest_component": 0.3}}}, "copper_calculated_likewise": {"Hall_coefficient_at_295_K_1e-10_m3_C": {"with_the_phonons'_scattering": {"r²SCAN": -0.399, "PBEsol": -0.389, "RPBE": -0.477}, "equal_mean_free_paths": {"r²SCAN": -0.357, "PBEsol": -0.358, "LAK": -0.35, "HSE06": -0.375}, "equal_relaxation_times": {"r²SCAN": -0.452, "PBEsol": -0.453, "LAK": -0.444, "HSE06": -0.472}}, "transverse_magnetoresistance_at_100_T_nm_percent": {"r²SCAN": 0.027, "PBEsol": 0.027, "LAK": 0.027, "HSE06": 0.028}}, "structure_in_r²SCAN": {"conventional_cell": {"lengths_A": [8.1661, 8.1661, 14.7324], "angles_deg": [90.0, 90.0, 90.0]}, "primitive_vectors_A": [[-4.0831, 4.0831, 7.3662], [4.0831, -4.0831, 7.3662], [4.0831, 4.0831, -7.3662]], "fractional_sites": [["Ca", 0.0, 0.0, 0.0], ["Ca", 0.5, 0.5, 0.0], ["Ca", 0.8129, 0.3129, 0.8318], ["Ca", 0.481, 0.981, 0.1682], ["Ca", 0.3129, 0.481, 0.5], ["Ca", 0.981, 0.8129, 0.5], ["Ca", 0.019, 0.1871, 0.5], ["Ca", 0.6871, 0.519, 0.5], ["Ca", 0.519, 0.019, 0.8318], ["Ca", 0.1871, 0.6871, 0.1682], ["Hg", 0.25, 0.25, 0.0], ["Hg", 0.75, 0.75, 0.0], ["Hg", 0.8674, 0.3674, 0.2349], ["Hg", 0.1326, 0.6326, 0.7651], ["Hg", 0.3674, 0.1326, 0.5], ["Hg", 0.6326, 0.8674, 0.5]]}, "notes_on_the_results": {"doubts": ["In HSE06 the program warned of a possible lower state, with a gap or unpaired spins, though true metals can get that warning too. None was searched for.", "In r²SCAN its bands' parts of the mean Hall coefficient for equal paths nearly cancel, so unequal scattering could change even its sign."]}, "run_times": ["r²SCAN relaxation of the crystal, with a search for lower electronic states, in our DFT code (16 atoms): 5,375 s on 32 vCPUs (Intel Xeon).", "r²SCAN Fermi sheets at 295 K, with their orbits in a magnetic field, in our DFT code, in which at least one calculation stopped for want of memory, 2 runs: 223 to 274 s each on 16 vCPUs (AMD EPYC, Intel Xeon).", "r²SCAN Fermi sheets at 295 K, with their orbits in a magnetic field, in our DFT code (16 atoms): 487 s on 32 vCPUs (AMD EPYC 9755).", "r²SCAN Fermi sheets at 0 K, with their orbits in a magnetic field, in our DFT code, 2 runs (16 atoms): 186 to 232 s each on 16 vCPUs (AMD EPYC 9755, Intel Xeon).", "PBEsol Fermi sheets at 295 K, with their orbits in a magnetic field, in our DFT code, in which at least one calculation stopped for want of memory, 2 runs: 185 to 273 s each on 16 vCPUs (AMD EPYC, Intel Xeon).", "PBEsol Fermi sheets at 295 K, with their orbits in a magnetic field, in our DFT code (16 atoms): 391 s on 32 vCPUs (Intel Xeon).", "LAK Fermi sheets at 295 K, with their orbits in a magnetic field, in our DFT code, in which at least one calculation stopped for want of memory, 2 runs: 133 to 177 s each on 16 vCPUs (AMD EPYC).", "LAK Fermi sheets at 295 K, with their orbits in a magnetic field, in our DFT code (16 atoms): 321 s on 32 vCPUs (AMD EPYC).", "HSE06 Fermi sheets at 295 K, with their orbits in a magnetic field, in our DFT code, in which at least one calculation stopped for want of memory, 2 runs: 349 to 780 s each on 16 vCPUs (Intel Xeon).", "HSE06 Fermi sheets at 295 K, with their orbits in a magnetic field, in our DFT code (16 atoms): 361 s on 32 vCPUs (AMD EPYC 9755).", "r²SCAN with spin–orbit coupling Fermi sheets at 295 K, with their orbits in a magnetic field, in our DFT code, in which at least one calculation stopped for want of memory: 3,946 s on 16 vCPUs (Intel Xeon).", "r²SCAN with spin–orbit coupling Fermi sheets at 295 K, with their orbits in a magnetic field, in our DFT code (16 atoms): 302 s on 16 vCPUs (Intel Xeon).", "r²SCAN Fermi sheets at 295 K, for the sum over their triangles, in our DFT code, in which at least one calculation stopped for want of memory: 282 s on 16 vCPUs (Intel Xeon).", "r²SCAN Fermi sheets at 295 K, for the sum over their triangles, in our DFT code, in which at least one calculation stopped for want of memory: 291 s on 32 vCPUs (Intel Xeon).", "r²SCAN Fermi sheets at 295 K, for the sum over their triangles, in our DFT code (16 atoms): 2,378 s on 32 vCPUs (Intel Xeon).", "PBEsol Fermi sheets at 295 K, for the sum over their triangles, in our DFT code, in which at least one calculation stopped for want of memory: 207 s on 16 vCPUs (Intel Xeon).", "PBEsol Fermi sheets at 295 K, for the sum over their triangles, in our DFT code, in which at least one calculation stopped for want of memory: 431 s on 32 vCPUs (Intel Xeon).", "PBEsol Fermi sheets at 295 K, for the sum over their triangles, in our DFT code (16 atoms): 946 s on 32 vCPUs (AMD EPYC).", "LAK Fermi sheets at 295 K, for the sum over their triangles, in our DFT code, in which at least one calculation stopped for want of memory: 229 s on 16 vCPUs (Intel Xeon).", "LAK Fermi sheets at 295 K, for the sum over their triangles, in our DFT code, in which at least one calculation stopped for want of memory: 173 s on 32 vCPUs (AMD EPYC).", "LAK Fermi sheets at 295 K, for the sum over their triangles, in our DFT code (16 atoms): 1,796 s on 32 vCPUs (AMD EPYC).", "HSE06 Fermi sheets at 295 K, for the sum over their triangles, in our DFT code, in which at least one calculation stopped for want of memory: 264 s on 16 vCPUs (AMD EPYC).", "HSE06 Fermi sheets at 295 K, for the sum over their triangles, in our DFT code, in which at least one calculation stopped for want of memory: 152 s on 32 vCPUs (AMD EPYC).", "HSE06 Fermi sheets at 295 K, for the sum over their triangles, in our DFT code (16 atoms): 2,393 s on 32 vCPUs (AMD EPYC).", "r²SCAN with spin–orbit coupling Fermi sheets at 295 K, for the sum over their triangles, in our DFT code, in which at least one calculation stopped for want of memory: 414 s on 16 vCPUs (Intel Xeon).", "r²SCAN with spin–orbit coupling Fermi sheets at 295 K, for the sum over their triangles, in our DFT code (16 atoms): 1,029 s on 32 vCPUs (AMD EPYC)."]}